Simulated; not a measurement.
{"film": "amorphous Y₂Si₂O₇", "guest": "Hf", "charge": "+4", "method": "Plane-wave PAW DFT in our DFT code, at Γ, in fixed periodic cells with one added atom of the guest. Many starts were proposed by a learned potential, and r²SCAN found every structure here, with a cutoff of 330 eV, coarse grids and a held total spin. Energies are single points at those structures, with a free spin and the program's search for lower electronic states, in r²SCAN, r²SCAN+rVV10 and PBEsol at 570 eV, and in HSE06 and DD-PBE0 at 510 eV. (The cutoffs are smooth, and the program's warnings quote their upper ends, 10% higher.) Another method may prefer another site, spin or path than r²SCAN's. DD-PBE0 is PBE0 with 1/ε∞ of exact exchange, here 0.32. A full shell with a wide gap was tested for a magnetic state only in r²SCAN. There is no spin–orbit coupling, and no thermal or zero-point term. A cell's highest filled and lowest empty Kohn–Sham levels are given where they lie at the guest, shifted for its images, which can put them outside the gap.", "cells": "The film is modelled by 5 periodic cells, with no surface, which were chosen from 8 for a low energy and a wide gap. They were quenched from the melt, with springs to keep hot anions from pairing: 5 by the learned potential NEP89, under 1 GPa, at a median of about 9 K/ps. The learned potential PET-MAD-S 1.6 then annealed each briefly and kept whichever of 210 or more local disturbances lowered it, and r²SCAN+rVV10 relaxed it to zero stress. This record uses 2 of them.", "check_against_measurements": "This film and charge haven't been checked. In the method's main check, which it missed, singly charged ions' barriers in SiO₂ and As₂Se₃ were about a quarter too low. Six looser comparisons were from 56% too low to 31% too high, and four disputed or doubtful measurements were missed by factors of 2 to 9.", "known_errors": "Cells' barriers scatter by a median 21% of their mean. A missed chain leaves a barrier too high, and a missed site too low. Searched twice as hard from another seed, 11 barriers under 2.8 eV moved by a mean of 7% (37% at worst). Higher ones are usually too high: 11 moved by a mean of 12% (39% at worst), mostly downwards. The RPA, at r²SCAN's structures, differed from 113 full shells' barriers by a mean of 4%, and VASP's r²SCAN from 14 barriers by 1%. In cells four times as large, 9 barriers at charge +1 moved by a mean of 1.4%, and 3 other saddles weren't found again. Real films have rarer and deeper traps, and other defects, than a few small cells do.", "film_alone": {"atoms_in_a_cell": {"O": 70, "Si": 20, "Y": 20}, "density_g_per_cm3": 4.04, "r²SCAN_permittivity_at_Γ_as_a_median_of_three_cells": {"static": 10.99, "optical": 3.09}, "gap_at_Γ_eV": {"r²SCAN": 4.9, "r²SCAN+rVV10": 4.79, "PBEsol": 4.26, "HSE06": 6.02, "DD-PBE0": 7.46}}, "definitions": "A cell's barrier is the highest top on the lowest chain of hops found that takes the guest from its lowest site to a site at least 10 Å away, and counts from the lowest site. The search, in r²SCAN, pulled the guest from the low sites in many directions, ran elastic bands between some of them, converged the saddles that mattered, and relaxed to both sides of each. The other methods were run only at the first site and r²SCAN's one or two highest tops, so they can miss their own highest. It's that atom's own barrier, with no field and no other defect. The charge is the whole cell's, and the barrier has no correction for its images. The film's strain energy is that of its atoms as they stand, with the guest taken away, over the untouched film. Its lasting change compares the last site with the first, each emptied and relaxed. Two of the film's atoms count as bonded up to 0.33 Å over their covalent radii's sum, unless both are Si, Ge, B or P and they share two or more N, O or C neighbours. A bond is listed as broken or made only if their distance also changes by over 0.5 Å, and a metal's contacts with metals, Si or Ge aren't listed.", "this_charge's_mean_energy_over_the_stablest_at_mid-gap_eV": {"r²SCAN": 0.0, "HSE06": 0.0}, "mean_barrier_eV": {"r²SCAN": 5.52, "r²SCAN+rVV10": 5.5, "PBEsol": 5.08, "HSE06": 5.63, "DD-PBE0": 5.74}, "methods_spread_percent_of_r²SCAN's": 12, "methods_agree_on_the_cells'_order": true, "rates": {"about": "log₁₀ of the rate a second of such a move, from each method's mean barrier, with an assumed prefactor of 10¹³ a second, no field, and the film and the charge unchanged. An error of 0.2 eV is 1.5 powers of ten at 400 °C.", "100 °C": {"r²SCAN": -61.6, "r²SCAN+rVV10": -61.3, "PBEsol": -55.6, "HSE06": -63.0, "DD-PBE0": -64.5, "r²SCAN's_slowest_and_fastest_cells": [-63.1, -60.0]}, "400 °C": {"r²SCAN": -28.3, "r²SCAN+rVV10": -28.2, "PBEsol": -25.0, "HSE06": -29.2, "DD-PBE0": -30.0, "r²SCAN's_slowest_and_fastest_cells": [-29.2, -27.5]}}, "by_cell": {"cell 1": {"search": "7 paths that a learned potential proposed, 529 pulls (38 of them drawing together atoms of the film that had lost a bond) and 22 bands met 397 sites and 56 converged saddles, in 33,309 force calls, of which the last 7,614 gained little or nothing. It had gone on from a lower site that was found after it first ended.", "barrier_eV": {"r²SCAN": 5.63, "r²SCAN+rVV10": 5.62, "PBEsol": 5.22, "HSE06": 5.84, "DD-PBE0": 5.99}, "r²SCAN": {"lowest_site": {"film's_bonds_changed": {"broken": {"Y–O": 9, "Si–O": 1}, "made": {"Y–O": 5, "Si–O": 1}}, "neighbours_Å": "O 1.94, O 2.01, O 2.06, O 2.11, O 2.14, O 2.90", "guest's_Bader_charge_e": 2.66, "cell's_moment_μB": 0, "lowest_empty_level": {"over_the_film's_valence_edge_eV": 3.5, "share_on_the_guest": 0.31}, "film's_strain_energy_eV": 8.0, "atoms_within_3.6_Å_of_the_guest_xyz": "O 1.88 0.33 -0.33; O -0.63 -0.89 1.69; O -0.57 0.41 -1.94; O -0.05 2.10 0.18; O 0.85 -1.92 -0.41; O -2.54 1.33 0.48; Si -1.61 2.58 0.02; O 2.49 0.10 2.26; Y 2.31 -0.70 -2.41; Y 2.20 2.53 -0.61; Si -1.19 1.73 -2.69; Si 0.47 -3.08 -1.51; Y 3.07 -1.52 0.77; Y -2.58 0.29 2.46"}, "highest_top": {"distance_from_the_lowest_site_Å": 7.1, "film's_bonds_changed_since_then": {"broken": {"Y–O": 32, "Si–O": 1}, "made": {"Y–O": 39, "Si–O": 1}}, "neighbours_Å": "O 1.93, O 2.02, O 2.06, O 2.18, O 2.37, O 2.66", "guest's_Bader_charge_e": 2.68, "cell's_moment_μB": 0, "lowest_empty_level": {"over_the_film's_valence_edge_eV": 3.17, "share_on_the_guest": 0.46}, "film's_strain_energy_eV": 11.28, "atoms_within_3.6_Å_of_the_guest_xyz": "O 0.51 -1.76 0.61; O 1.06 1.50 -0.85; O -1.94 -0.66 -0.14; O 1.60 0.48 1.40; O -1.05 0.77 1.98; O 1.75 -1.00 -1.73; Si 2.20 1.62 0.36; Y -1.31 -1.85 1.92; O -0.53 3.42 0.37; O 0.24 -1.02 3.41; Si -3.30 -0.81 -1.12"}, "hops": [{"top_eV": 2.17, "neighbours_at_the_top_Å": "O 1.94, O 2.00, O 2.05, O 2.08, O 2.25, O 2.85", "next_site_eV": 0.65, "neighbours_there_Å": "O 2.00, O 2.06, O 2.08, O 2.10, O 2.18, O 2.24", "guest_moves_Å": 0.3, "film's_largest_move_Å": 1.6}, {"top_eV": 5.63, "neighbours_at_the_top_Å": "O 1.94, O 1.98, O 2.07, O 2.20, O 2.24, O 2.38", "next_site_eV": 1.06, "neighbours_there_Å": "O 2.02, O 2.12, O 2.14, O 2.15, O 2.18, O 2.27, O 2.31", "guest_moves_Å": 3.6, "film's_largest_move_Å": 4.7, "lesser_sites_passed": 2}, {"top_eV": 4.57, "neighbours_at_the_top_Å": "O 2.00, O 2.00, O 2.09, O 2.18, O 2.33, O 2.39, O 2.78", "next_site_eV": 3.22, "neighbours_there_Å": "O 2.03, O 2.06, O 2.08, O 2.09, O 2.10, O 2.15", "guest_moves_Å": 4.1, "film's_largest_move_Å": 1.7, "lesser_sites_passed": 5}, {"top_eV": 5.63, "neighbours_at_the_top_Å": "O 1.93, O 2.02, O 2.06, O 2.18, O 2.37, O 2.66", "next_site_eV": 3.06, "neighbours_there_Å": "O 1.90, O 1.93, O 1.99, O 2.16, O 2.87", "guest_moves_Å": 3.0, "film's_largest_move_Å": 3.5, "lesser_sites_passed": 3}, {"top_eV": 5.27, "neighbours_at_the_top_Å": "O 1.87, O 1.92, O 2.04, O 2.09", "next_site_eV": 3.75, "neighbours_there_Å": "O 1.87, O 1.95, O 2.05, O 2.06, O 2.31", "guest_moves_Å": 1.9, "film's_largest_move_Å": 1.9}, {"top_eV": 5.3, "neighbours_at_the_top_Å": "O 1.99, O 2.01, O 2.04, O 2.14, O 2.18, O 2.76", "next_site_eV": 3.65, "neighbours_there_Å": "O 1.96, O 2.07, O 2.13, O 2.13, O 2.30, O 2.32", "guest_moves_Å": 2.6, "film's_largest_move_Å": 2.7, "lesser_sites_passed": 3}], "film's_bonds_changed_at_the_end": {"broken": {"Y–O": 32, "Si–O": 1}, "made": {"Y–O": 35, "Si–O": 1}}, "lasting_change_in_the_film_eV": 2.7}}, "cell 2": {"search": "5 paths that a learned potential proposed, 626 pulls (40 of them drawing together atoms of the film that had lost a bond) and 24 bands met 438 sites and 67 converged saddles, in 36,727 force calls, of which the last 7,761 gained little or nothing. It had gone on from a lower site that was found after it first ended.", "barrier_eV": {"r²SCAN": 5.4, "r²SCAN+rVV10": 5.39, "PBEsol": 4.93, "HSE06": 5.42, "DD-PBE0": 5.49}, "r²SCAN": {"lowest_site": {"film's_bonds_changed": {"broken": {"Y–O": 25, "Si–O": 1}, "made": {"Y–O": 23, "Si–O": 2}}, "neighbours_Å": "O 2.00, O 2.05, O 2.10, O 2.13, O 2.15, O 2.34, O 2.82", "guest's_Bader_charge_e": 2.74, "cell's_moment_μB": 0, "film's_strain_energy_eV": 7.41, "atoms_within_3.6_Å_of_the_guest_xyz": "O 0.05 1.88 -0.67; O 0.67 -1.26 1.47; O 1.49 -0.37 -1.43; O -1.84 0.36 1.02; O -1.25 -1.31 -1.15; O 0.21 1.50 1.78; O 2.70 0.34 0.72; Si 0.32 2.77 0.66; Si -1.39 0.88 2.55; Si 2.97 0.22 -0.86; O -2.07 1.28 -2.28; Si 0.83 -1.01 3.10; Si -2.55 -2.33 -0.92; O -0.40 -0.03 3.56"}, "highest_top": {"distance_from_the_lowest_site_Å": 8.2, "film's_bonds_changed_since_then": {"broken": {"Y–O": 19}, "made": {"Y–O": 23}}, "neighbours_Å": "O 2.00, O 2.04, O 2.08, O 2.23, O 2.26, O 2.37, O 2.78", "guest's_Bader_charge_e": 2.74, "cell's_moment_μB": 0, "lowest_empty_level": {"over_the_film's_valence_edge_eV": 2.78, "share_on_the_guest": 0.41}, "film's_strain_energy_eV": 9.09, "atoms_within_3.6_Å_of_the_guest_xyz": "O -1.61 -0.44 1.11; O 0.09 -2.00 -0.36; O -0.09 0.16 -2.07; O 1.26 1.71 -0.68; O -0.29 1.87 1.23; O 1.39 -0.28 1.90; O -2.52 0.87 -0.77; Si 1.28 1.09 -2.22; Si 0.93 2.77 0.57; Y -0.57 0.12 3.02; O 2.45 -0.01 -1.96; Si -3.11 0.11 0.52; Si 1.32 -3.14 -0.26; Y -0.63 -2.16 -2.70"}, "hops": [{"top_eV": 3.49, "neighbours_at_the_top_Å": "O 1.91, O 2.06, O 2.11, O 2.15, O 2.15, O 2.80", "next_site_eV": 2.58, "neighbours_there_Å": "O 1.99, O 1.99, O 2.12, O 2.17, O 2.30, O 2.40", "guest_moves_Å": 2.2, "film's_largest_move_Å": 2.1, "lesser_sites_passed": 5}, {"top_eV": 3.97, "neighbours_at_the_top_Å": "O 1.92, O 1.96, O 2.14, O 2.36, O 2.43, O 3.01", "next_site_eV": 2.83, "neighbours_there_Å": "O 1.93, O 1.98, O 2.01, O 2.25, O 2.31, O 2.58", "guest_moves_Å": 1.4, "film's_largest_move_Å": 1.1}, {"top_eV": 3.45, "neighbours_at_the_top_Å": "O 1.92, O 2.04, O 2.07, O 2.31, O 2.33, O 2.48, O 2.94", "next_site_eV": 2.48, "neighbours_there_Å": "O 1.97, O 2.02, O 2.03, O 2.13, O 2.21, O 2.36", "guest_moves_Å": 2.2, "film's_largest_move_Å": 1.1, "lesser_sites_passed": 1}, {"top_eV": 4.91, "neighbours_at_the_top_Å": "O 2.09, O 2.11, O 2.17, O 2.18, O 2.20, O 2.21, O 2.25", "next_site_eV": 4.32, "neighbours_there_Å": "O 2.12, O 2.13, O 2.14, O 2.17, O 2.19, O 2.21, O 2.33, O 2.60", "guest_moves_Å": 2.5, "film's_largest_move_Å": 2.2, "lesser_sites_passed": 2}, {"top_eV": 5.4, "neighbours_at_the_top_Å": "O 2.00, O 2.04, O 2.08, O 2.23, O 2.26, O 2.37, O 2.78", "next_site_eV": 2.99, "neighbours_there_Å": "O 1.98, O 2.07, O 2.09, O 2.09, O 2.21, O 2.29", "guest_moves_Å": 2.4, "film's_largest_move_Å": 2.1, "lesser_sites_passed": 4}, {"top_eV": 4.72, "neighbours_at_the_top_Å": "O 1.95, O 2.01, O 2.06, O 2.12, O 2.12", "next_site_eV": 3.65, "neighbours_there_Å": "O 2.05, O 2.06, O 2.08, O 2.12, O 2.12, O 2.16", "guest_moves_Å": 2.5, "film's_largest_move_Å": 0.8}], "film's_bonds_changed_at_the_end": {"broken": {"Y–O": 20}, "made": {"Y–O": 17}}, "lasting_change_in_the_film_eV": -1.28}}}, "doubts": ["Some of these results are doubtful; see the notes after them."], "notes_on_the_results": {"doubts": ["In cell 1 the guest leaves the film damaged, so a lower way probably exists, which may be a collective one."]}, "run_times": ["further relaxations at one charge, in r²SCAN at the searches' cutoff, in our DFT code, 2 runs (111 atoms): 79 to 88 s each on one H100.", "a stretch of the search for hops, in r²SCAN at the searches' cutoff, in our DFT code, 9 runs (111 atoms): 337 to 1,790 s each on one H100.", "searches for saddles and their ends with a learned potential, and not DFT, 8 runs (111 atoms): 496 to 1,027 s each on one shared H100.", "saddles from proposed paths, in r²SCAN at the searches' cutoff, in our DFT code, 2 runs (111 atoms): 135 to 218 s each on one H100.", "bands that could complete a lower chain, in r²SCAN at the searches' cutoff, in our DFT code, 2 runs (111 atoms): 41 to 72 s each on one H100.", "relaxations of the film with the guest taken out, in r²SCAN at the searches' cutoff, in our DFT code, 4 runs (110 atoms): 171 to 540 s each on 4 vCPUs (AMD EPYC 9755).", "single points in r²SCAN, with the search for lower states, in our DFT code, 10 runs (110 to 111 atoms): 143 to 723 s each on 8 vCPUs (AMD EPYC 9755).", "single points in r²SCAN, then r²SCAN+rVV10, then PBEsol, with the search for lower states, in our DFT code, 5 runs (111 atoms): 143 to 239 s each on 8 vCPUs (AMD EPYC 9755).", "single points in HSE06, then DD-PBE0, with the search for lower states, in our DFT code, 5 runs (111 atoms): 16 to 30 s each on one H100."]}